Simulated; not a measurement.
{"formula": "SrWF6", "space_group": "P-1", "property": "orbital make-up of the electronic states", "method": {"name": "r²SCAN+U (U = 3 eV on W), with Löwdin's projections of the states", "program": "our DFT code", "known_error": "In our tests on eleven compounds of Cr to Ni, VASP's U, which acts on other orbitals than our DFT code's, gave the d states 1 to 9 points more of the valence edge, in one made the lowest empty state another band's, and moved the d states' centre up by up to 0.4 eV and the anion's p down by up to 0.6 in the five where those were compared, while another choice of orbitals often changes a share by 10 to 60% of itself."}, "notes": ["Our DFT code projects the states on free atoms' orbitals, made orthogonal by Löwdin's method, and our own script averages over energy, so counts and shares are approximate.", "A shell's centre is the mean energy of the middle 80% of its filled states, over all its element's atoms, and its marks are the means around their 10% and 90% points. Its count includes its share of the bonds, so a formally empty shell has one too.", "What a shell has below the lowest energy that is counted, as in the 2s bands of N, O and F, is left out, so its count can be short.", "Energies are from the valence-band top, and states are counted down to −12 eV. A shell may have gaps between its marks, so its centre is a mean and needn't be a level. Weight in a distant band can pull a mark far out, and the centre too.", "The U lowers the filled states of the shell that it acts on and raises the empty ones, so these figures depend on its size.", "The shares of the highest filled and the lowest empty state are means over any states that are degenerate with them. Those within 0.3 eV can differ, since a flatter band nearby can outweigh that state.", "The rest of the states lies in shells that aren't named, such as most elements' outer s, or in no orbital, as between the atoms. Most metals' empty p shells aren't projected on, so their neighbours' counts and shares take in part of that weight.", "The empty d shell of Sr is projected on for the shares, and not for the counts.", "The d shell of Sr is wide enough to take in part of the neighbours' states, so its weight in the filled states can be too high.", "These states are calculated without spin–orbit coupling, which would split W 5d.", "The remaining notes are on the crystal's structure and ground state.", "The gap in r²SCAN+U may be too narrow, but a U on Mo or W can also open a gap in a crystal that is really a metal.", "The magnetic orders were compared without spin–orbit coupling, which is strong on W, and can change which is lowest.", "r²SCAN+U can choose the wrong magnetic order, or give one to a crystal that really has none."], "caution": "The crystal's structure or ground state is in some doubt; see the notes after the results.", "values": {"filled_shells": {"W 5d": {"electrons_per_atom": 3.3, "centre_eV": -3.85, "lower_mark_eV": -6.9, "upper_mark_eV": 0.0}, "F 2p": {"electrons_per_atom": 5.6, "centre_eV": -4.81, "lower_mark_eV": -6.5, "upper_mark_eV": -3.7}}, "shares_within_0.3_eV_of_the_valence_band_top_percent": {"W 5d": 65, "F 2p": 31, "Sr 4d": 1, "the rest": 3}, "shares_within_0.3_eV_of_the_conduction_band_bottom_percent": {"W 5d": 78, "F 2p": 18, "Sr 4d": 1, "the rest": 3}, "shares_of_the_highest_filled_state_percent": {"W 5d": 64, "F 2p": 34, "the rest": 2}, "shares_of_the_lowest_empty_state_percent": {"W 5d": 78, "F 2p": 17, "Sr 4d": 2, "the rest": 3}}, "structure": {"cell": {"a": 4.486, "b": 5.616, "c": 5.442, "alpha": 74.09, "beta": 81.01, "gamma": 71.07}, "sites": [["Sr", "1a", 0, 0, 0], ["W", "1h", 0.5, 0.5, 0.5], ["F", "2i", 0.2078, 0.7583, 0.671], ["F", "2i", 0.182, 0.5472, 0.2699], ["F", "2i", 0.4534, 0.1815, 0.7776]], "relaxed_in": "r²SCAN+U (U = 3 eV on W)", "starting_structure": "a calculated one from the Alexandria database"}, "ground_state": {"method": "r²SCAN+U", "program": "our DFT code", "energy_above_hull_meV_per_atom": 0, "magnetic_order": "antiferromagnetic"}, "notes_on_the_results": {"notes": ["The remaining notes are on the crystal's structure and ground state.", "The crystal's relaxation moved far from the starting structure.", "The electrons with a U may settle in several states, and this is the lowest that a search found in this cell."]}, "run_times": {"this_property": ["Our DFT code, r²SCAN+U single point with density of states, 2 runs (16 atoms, 75 k-points, 847-point k-mesh for the density of states, spin-polarised): 1.8 to 1.9 min each on 16 vCPUs (AMD EPYC).", "Of these, the runs added for the analysis of the shells (methods run: r²SCAN+U) used 28 vCPU-minutes.", "Of these, the runs added for the analysis of the band edges (methods run: r²SCAN+U) used 31 vCPU-minutes.", "A calculation may also rest on runs that weren't added for it."]}}